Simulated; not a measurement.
{"formula": "Na2Ba6Mn2Ta2O17", "space_group": "P-3m1", "property": "band gap", "method": {"name": "HSE06, without phonons or spin–orbit coupling, but for the values that name the coupling", "program": "dft", "known_error": "In our tests on 44 magnetic insulators of 3d metals, HSE06 missed the measured gap, mostly an edge of absorption, by 0.7 eV on average, and was usually too wide."}, "notes": ["The least direct gap is taken within one spin.", "HSE06's band edges were sought on its k-mesh, at points where the ground state's bands lie at or near their edges, and where its own levels pointed to a narrower gap. So a place that symmetry doesn't fix is usually taken from those bands, and is only rough.", "Excitations within a partly filled d shell can absorb light far below this gap.", "That is with the moments along c, and is only an estimate, since a magnet's band edges may be other states in the two methods.", "Coordinates of k are in the reciprocal axes of the conventional cell.", "The remaining notes are on the crystal's structure and ground state.", "r²SCAN+U can choose the wrong magnetic order, or give one to a crystal that really has none."], "caution": "The crystal's structure or ground state is in some doubt; see the notes after the results.", "values": {"band_gap_eV": 3.38, "gap_type": "indirect", "valence_top_at": "Γ", "conduction_bottom_at": "L", "least_direct_gap_eV": 3.47, "least_direct_gap_at": "near k = (0, 0.43, 0.03)", "band_gap_with_spin_orbit_eV": 3.35, "sizes_of_the_largest_moments_within_atomic_spheres_μB": {"Mn": 1.55}}, "structure": {"cell": {"a": 5.85, "c": 14.77}, "sites": [["Na", "2c", 0, 0, 0.2478], ["Ba", "1a", 0, 0, 0], ["Ba", "1b", 0, 0, 0.5], ["Ba", "2d", "1/3", "2/3", 0.1568], ["Ba", "2d", "1/3", "2/3", 0.6862], ["Mn", "2d", "1/3", "2/3", 0.396], ["Ta", "2d", "1/3", "2/3", 0.9147], ["O", "2d", "1/3", "2/3", 0.5087], ["O", "3e", 0.5, 0, 0], ["O", "6i", 0.1778, 0.8222, 0.3531], ["O", "6i", 0.1772, 0.8228, 0.8427]], "relaxed_in": "r²SCAN+U (U = 1.7 eV on Mn)", "starting_structure": "a calculated one from the Open Quantum Materials Database"}, "ground_state": {"method": "r²SCAN+U", "program": "dft", "energy_above_hull_meV_per_atom": 0, "band_gap_eV": 2.21, "band_gap_with_spin_orbit_eV": 2.18, "magnetic_order": "ferromagnetic", "kind_of_order_is_decided_in_this_method": false}, "notes_on_the_results": {"notes": ["Both edges belong to the majority spin.", "The gap with spin–orbit coupling is HSE06's, less the 0.03 eV that the coupling takes from the gap in r²SCAN+U on this structure.", "The remaining notes are on the crystal's structure and ground state.", "The magnetic order is undecided, since the lowest states are too close to rank with confidence.", "The gap depends on the order: in r²SCAN+U and on the same k-points, another state, with opposed spins and no net moment, has a gap that is 0.11 eV wider."]}, "run_times": {"this_property": ["HSE06 single point with band energies (29 atoms, 36 k-points, bands at 4 k-points, spin-polarised): 64 s on 16 vCPUs (AMD EPYC)."]}}